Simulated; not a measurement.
{"formula": "TiRhPt3", "space_group": "C2/m", "property": "orbital make-up of the electronic states", "method": {"name": "r²SCAN, with Löwdin's projections of the states", "program": "our DFT code", "known_error": "In our tests on 61 crystals, our DFT code and VASP agreed within 0.05 eV on a centre and 1 point on a share nine times in ten, but another choice of orbitals often changes a share by 10 to 60% of itself, and typically moves a centre by 0.1 eV, or by 0.3 for an early metal's d and 0.7 for a metal's p."}, "notes": ["Our DFT code projects the states on free atoms' orbitals, made orthogonal by Löwdin's method, and our own script averages over energy, so counts and shares are approximate.", "A shell's centre is the mean energy of the middle 80% of its filled states, over all its element's atoms, and its marks are the means around their 10% and 90% points. Its count includes its share of the bonds, so a formally empty shell has one too.", "Energies are from the Fermi level, and states are counted down to −12 eV, or −17 for Ti 3d. A shell may have gaps between its marks, so its centre is a mean and needn't be a level. Weight in a distant band can pull a mark far out, and the centre too.", "Densities of states are of both spins, and are converged to about 5%, except beside narrow peaks and in dips. Those at the Fermi level are averaged over about 0.1 eV, so beside a steep edge they take in its tail.", "The rest of the states lies in shells that aren't named, such as most elements' outer s, or in no orbital, as between the atoms. Most metals' empty p shells aren't projected on, so their neighbours' counts and shares take in part of that weight.", "These states are calculated without spin–orbit coupling, which would split Pt 5d."], "values": {"filled_shells": {"Ti 3d": {"electrons_per_atom": 2.7, "centre_eV": -2.7, "lower_mark_eV": -5.8, "upper_mark_eV": -0.6}, "Rh 4d": {"electrons_per_atom": 8.3, "centre_eV": -2.73, "lower_mark_eV": -5.5, "upper_mark_eV": -0.6}, "Pt 5d": {"electrons_per_atom": 8.9, "centre_eV": -3.75, "lower_mark_eV": -6.0, "upper_mark_eV": -1.2}}, "states_at_the_fermi_level_per_eV_per_atom": 0.86, "mean_states_per_eV_per_atom_in_ranges_from_the_fermi_level": {"−1.5 to 0 eV": 0.98, "−0.3 to 0 eV": 0.76, "0 to 0.3 eV": 0.78, "0 to 1.5 eV": 0.71}, "shares_at_the_fermi_level_percent": {"Pt 5d": 52, "Rh 4d": 32, "Ti 3d": 9, "the rest": 8}, "states_at_the_fermi_level_per_eV_per_atom_of_its_element": {"Ti 3d": 0.37, "Rh 4d": 1.36, "Pt 5d": 0.75}}, "structure": {"cell": {"a": 14.25, "b": 3.849, "c": 5.545, "beta": 101.93}, "sites": [["Ti", "4i", 0.1074, 0, 0.0607], ["Rh", "4i", 0.3058, 0, 0.6603], ["Pt", "4i", 0.1049, 0, 0.5528], ["Pt", "4i", 0.2993, 0, 0.1513], ["Pt", "4i", 0.4991, 0, 0.755]], "relaxed_in": "r²SCAN", "starting_structure": "a calculated one from the Alexandria database"}, "ground_state": {"method": "r²SCAN", "program": "our DFT code", "energy_above_hull_meV_per_atom": 75, "magnetic_order": "none"}, "notes_on_the_results": {"notes": ["Within 1.5 eV of the Fermi level the density of states, per eV and atom and averaged over about 0.1 eV, is highest (1.17) at −1.35 eV. Within 1.5 eV of the Fermi level it is lowest (0.50) at +0.50 eV."]}, "run_times": {"this_property": ["Our DFT code, r²SCAN single point with density of states (10 atoms, 700 k-points, 3,888-point k-mesh for the density of states): 47 s on 16 vCPUs (AMD EPYC)."]}}